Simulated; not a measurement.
{"material": "amorphous Si₀.₇Nb₀.₃O₂.₁₅ on monolayer MoS₂", "family": "amorphous insulators on monolayer channels", "design": {"channel": "MoS2", "host": "Si", "guest": "Nb", "share": 0.3, "nitrogen": 0}, "what": "one cell of amorphous Si₀.₇Nb₀.₃O₂.₁₅", "formula": "Nb10O73Si24", "method": "Quenched from the melt with the learned potential PET-MAD, which also gave the vibrations, and relaxed with its cell in r²SCAN (our DFT code). The gap with vibrations is from one snapshot, so its difference from the gap at rest is noisy. A gap is at Γ. It passes over one filled level for every 20 anions, and up to as many empty ones that are spread over fewer than ten atoms. The optical permittivity is from r²SCAN in VASP.", "check_against_measurements": {"summary": "This method failed its check, against 20 barriers for holes by photoemission on MoS₂ and WS₂ of one or more layers. A change of insulator was 1.31 eV off (root mean square), where 0.5 was allowed and predicting no change gives 1.28. The values were 1.0 eV off, and the worst, one each of TiO₂ and ZnO, 2.5 eV. Three changes of channel on silica were 0.95 eV off, against 0.57. Six conduction edges by internal photoemission were from 0.4 eV too low to 1.4 eV too high. These figures are from before hydrogen was tethered to the anions in the melt. The channel's gap, which the barrier for electrons subtracts, is unchecked, as are the density, the permittivity and the bonds.", "properties": {}}, "caveats": ["By our own rule, a cell is partly crystallised if its cations' strongest Bragg peak is over half a perfect crystal's. Glassy ones have 0.15 to 0.4 of it, and some lie between.", "The hybrid's gaps of these glasses can miss those of real films by about 2 eV either way. Silica's is 9.9 eV against a measured 8.9 (Afanas'ev and Stesmans, 2000)."], "quench_ps": 13.8, "partly_crystallised": false, "density_g_cm3": 2.444, "optical_permittivity_zz": 2.432, "gap_ev": {"r2scan": 4.303, "hse06": 5.434, "dielectric_dependent_pbe0": 7.784, "dielectric_dependent_pbe0_with_vibrations": 7.596}, "cations": {"Nb": {"anions_around": 5.2, "median_bond_angstrom": 1.927}, "Si": {"anions_around": 4.0, "median_bond_angstrom": 1.621}}, "largest_force_left_ev_angstrom": 0.027, "structure_from_learned_potential": {"lattice_angstrom": [[12.267, 0.0, 0.0], [0.0, 12.267, 0.0], [0.0, 0.0, 12.267]], "sites_fractional": [["Nb", 0.8094, 0.9375, 0.7471], ["O", 0.3433, 0.5585, 0.9832], ["O", 0.3684, 0.9047, 0.128], ["Nb", 0.4443, 0.246, 0.3773], ["O", 0.3318, 0.9684, 0.7453], ["O", 0.3646, 0.3791, 0.8674], ["O", 0.904, 0.0491, 0.7829], ["O", 0.9561, 0.0754, 0.0758], ["O", 0.855, 0.2551, 0.0024], ["O", 0.749, 0.5329, 0.902], ["O", 0.9171, 0.6153, 0.8017], ["O", 0.1892, 0.0799, 0.5743], ["O", 0.1057, 0.473, 0.1425], ["O", 0.6212, 0.5667, 0.4496], ["Si", 0.0247, 0.1056, 0.7842], ["Nb", 0.227, 0.9045, 0.2034], ["O", 0.3018, 0.9012, 0.53], ["O", 0.5673, 0.1545, 0.3576], ["Nb", 0.798, 0.8795, 0.4648], ["Si", 0.5725, 0.477, 0.0839], ["O", 0.223, 0.2973, 0.7256], ["Nb", 0.6849, 0.5812, 0.5921], ["Si", 0.9709, 0.1909, 0.0124], ["O", 0.3568, 0.1735, 0.2719], ["O", 0.5207, 0.0605, 0.762], ["O", 0.6765, 0.7621, 0.5245], ["O", 0.6926, 0.6759, 0.7271], ["Si", 0.0374, 0.5354, 0.048], ["O", 0.1233, 0.6026, 0.7376], ["O", 0.0839, 0.4938, 0.9306], ["O", 0.4245, 0.7639, 0.9741], ["O", 0.6855, 0.9332, 0.8473], ["Si", 0.3446, 0.2868, 0.7765], ["Si", 0.5633, 0.0404, 0.4247], ["O", 0.5305, 0.8888, 0.6297], ["Si", 0.4843, 0.4082, 0.6181], ["O", 0.9045, 0.8987, 0.1895], ["O", 0.1748, 0.8181, 0.09], ["O", 0.8605, 0.8833, 0.5994], ["Si", 0.2265, 0.1619, 0.2579], ["Nb", 0.2149, 0.9505, 0.654], ["O", 0.4404, 0.303, 0.6861], ["Nb", 0.0138, 0.5018, 0.7915], ["Si", 0.574, 0.0119, 0.6531], ["Si", 0.1097, 0.2974, 0.6562], ["Si", 0.3779, 0.8785, 0.4251], ["O", 0.4654, 0.4019, 0.0596], ["Si", 0.5475, 0.7822, 0.5545], ["O", 0.0298, 0.1998, 0.6937], ["O", 0.2038, 0.0563, 0.18], ["Si", 0.149, 0.3489, 0.12], ["Si", 0.9558, 0.8897, 0.31], ["Si", 0.4451, 0.8869, 0.0218], ["O", 0.4509, 0.9819, 0.3855], ["Si", 0.4057, 0.0473, 0.8237], ["O", 0.9946, 0.8745, 0.9952], ["O", 0.8172, 0.5396, 0.5842], ["O", 0.3331, 0.2166, 0.4832], ["O", 0.4622, 0.3649, 0.2921], ["O", 0.5051, 0.6786, 0.6251], ["O", 0.1357, 0.2812, 0.5281], ["O", 0.7043, 0.0103, 0.6525], ["O", 0.7901, 0.9514, 0.0251], ["O", 0.6037, 0.4581, 0.6503], ["O", 0.1824, 0.2816, 0.2272], ["O", 0.1134, 0.0126, 0.7608], ["O", 0.1507, 0.7592, 0.8836], ["O", 0.3109, 0.6961, 0.7332], ["O", 0.5522, 0.5914, 0.0194], ["Si", 0.9131, 0.9503, 0.0699], ["O", 0.0512, 0.2771, 0.0708], ["O", 0.1698, 0.1312, 0.3724], ["O", 0.0865, 0.8884, 0.2912], ["O", 0.7007, 0.3652, 0.3543], ["O", 0.8591, 0.8118, 0.8085], ["O", 0.6773, 0.4042, 0.0467], ["O", 0.5764, 0.9025, 0.0391], ["O", 0.5404, 0.0841, 0.5481], ["O", 0.3956, 0.5054, 0.6493], ["O", 0.6696, 0.9621, 0.4175], ["O", 0.478, 0.6134, 0.8249], ["O", 0.0458, 0.4101, 0.6723], ["O", 0.8855, 0.788, 0.3718], ["O", 0.0367, 0.6666, 0.0475], ["O", 0.1472, 0.813, 0.6759], ["Nb", 0.8174, 0.4077, 0.9782], ["Si", 0.0872, 0.7792, 0.9979], ["O", 0.7163, 0.7565, 0.9647], ["O", 0.8998, 0.98, 0.3933], ["O", 0.9009, 0.402, 0.8479], ["O", 0.4959, 0.3715, 0.4894], ["Si", 0.4484, 0.636, 0.9517], ["O", 0.5919, 0.514, 0.2085], ["Si", 0.4175, 0.6223, 0.7083], ["Si", 0.1817, 0.716, 0.7599], ["Si", 0.3554, 0.425, 0.9901], ["Nb", 0.7763, 0.6714, 0.8481], ["O", 0.3524, 0.1668, 0.8328], ["O", 0.9112, 0.4927, 0.0626], ["O", 0.4111, 0.9832, 0.937], ["O", 0.0347, 0.1632, 0.9009], ["Nb", 0.5919, 0.4511, 0.3513], ["O", 0.2547, 0.361, 0.0439], ["O", 0.2997, 0.8443, 0.3243], ["Si", 0.207, 0.1778, 0.4892], ["Si", 0.689, 0.886, 0.9717], ["O", 0.4675, 0.7849, 0.4498]]}, "structure_after_r2scan": {"lattice_angstrom": [[12.194, -0.03, 0.566], [-0.03, 12.23, -0.086], [0.566, -0.086, 12.652]], "sites_fractional": [["Nb", 0.8266, 0.9216, 0.7365], ["O", 0.3344, 0.5589, 0.9755], ["O", 0.3689, 0.909, 0.1215], ["Nb", 0.4441, 0.2443, 0.3757], ["O", 0.3443, 0.9799, 0.7331], ["O", 0.3743, 0.378, 0.8665], ["O", 0.9201, 0.0357, 0.7638], ["O", 0.9286, 0.074, 0.0812], ["O", 0.8428, 0.2641, 0.0231], ["O", 0.7454, 0.5281, 0.8995], ["O", 0.9107, 0.5962, 0.7731], ["O", 0.1751, 0.067, 0.57], ["O", 0.0856, 0.4641, 0.1428], ["O", 0.6065, 0.5749, 0.4388], ["Si", 0.0271, 0.1081, 0.7904], ["Nb", 0.2307, 0.9065, 0.2111], ["O", 0.3029, 0.8951, 0.5343], ["O", 0.5746, 0.1596, 0.3624], ["Nb", 0.7993, 0.8869, 0.4769], ["Si", 0.5506, 0.4855, 0.0841], ["O", 0.2356, 0.2896, 0.7359], ["Nb", 0.6875, 0.5845, 0.5643], ["Si", 0.9528, 0.1895, 0.0232], ["O", 0.3573, 0.1761, 0.2743], ["O", 0.5396, 0.0484, 0.7604], ["O", 0.6773, 0.7616, 0.5167], ["O", 0.7004, 0.6597, 0.708], ["Si", 0.0278, 0.5361, 0.0563], ["O", 0.127, 0.6129, 0.7583], ["O", 0.0779, 0.5022, 0.9377], ["O", 0.419, 0.7644, 0.9666], ["O", 0.7087, 0.942, 0.848], ["Si", 0.3572, 0.285, 0.7783], ["Si", 0.5736, 0.0473, 0.4312], ["O", 0.5256, 0.8911, 0.6156], ["Si", 0.4876, 0.409, 0.6098], ["O", 0.901, 0.9052, 0.2014], ["O", 0.1772, 0.8199, 0.1022], ["O", 0.8776, 0.8626, 0.5947], ["Si", 0.2266, 0.1679, 0.2623], ["Nb", 0.2222, 0.9549, 0.6605], ["O", 0.4513, 0.3029, 0.6811], ["Nb", 0.0203, 0.5026, 0.8005], ["Si", 0.5867, 0.0042, 0.6452], ["Si", 0.1279, 0.2968, 0.67], ["Si", 0.3833, 0.8814, 0.4266], ["O", 0.446, 0.4074, 0.0607], ["Si", 0.5446, 0.7813, 0.5447], ["O", 0.0369, 0.2079, 0.7096], ["O", 0.2055, 0.0571, 0.1929], ["Si", 0.1364, 0.3415, 0.1186], ["Si", 0.9525, 0.8916, 0.313], ["Si", 0.4417, 0.8878, 0.0101], ["O", 0.4602, 0.9882, 0.4022], ["Si", 0.4158, 0.0447, 0.8177], ["O", 0.9989, 0.8732, 0.0107], ["O", 0.819, 0.546, 0.5282], ["O", 0.3395, 0.1925, 0.4843], ["O", 0.4449, 0.3682, 0.298], ["O", 0.5061, 0.681, 0.6217], ["O", 0.1547, 0.2801, 0.5445], ["O", 0.7173, 0.9777, 0.635], ["O", 0.7864, 0.9213, 0.0358], ["O", 0.6097, 0.4569, 0.6248], ["O", 0.18, 0.2798, 0.2187], ["O", 0.1325, 0.0304, 0.7744], ["O", 0.1606, 0.7626, 0.9028], ["O", 0.318, 0.7012, 0.7434], ["O", 0.5398, 0.5931, 0.0117], ["Si", 0.9038, 0.9439, 0.0806], ["O", 0.0435, 0.2622, 0.0776], ["O", 0.1656, 0.1464, 0.379], ["O", 0.085, 0.8858, 0.2941], ["O", 0.6798, 0.3823, 0.32], ["O", 0.866, 0.7981, 0.8], ["O", 0.6614, 0.4141, 0.0544], ["O", 0.5717, 0.9056, 0.0223], ["O", 0.562, 0.0904, 0.5545], ["O", 0.3989, 0.5052, 0.6551], ["O", 0.6771, 0.9652, 0.4178], ["O", 0.4822, 0.6134, 0.8195], ["O", 0.0713, 0.4146, 0.686], ["O", 0.878, 0.7925, 0.3744], ["O", 0.0372, 0.6676, 0.0662], ["O", 0.1541, 0.8215, 0.7024], ["Nb", 0.8089, 0.4129, 0.9877], ["Si", 0.0927, 0.7802, 0.0177], ["O", 0.7008, 0.7505, 0.9377], ["O", 0.9043, 0.9837, 0.4021], ["O", 0.9086, 0.4002, 0.8649], ["O", 0.4863, 0.3741, 0.4841], ["Si", 0.4431, 0.6361, 0.9443], ["O", 0.5538, 0.531, 0.2043], ["Si", 0.422, 0.6228, 0.7111], ["Si", 0.1888, 0.7241, 0.7795], ["Si", 0.3471, 0.4256, 0.9856], ["Nb", 0.7706, 0.6576, 0.8278], ["O", 0.3701, 0.1673, 0.8332], ["O", 0.8963, 0.5016, 0.0678], ["O", 0.406, 0.9774, 0.9256], ["O", 0.0071, 0.1595, 0.9066], ["Nb", 0.5688, 0.4659, 0.3401], ["O", 0.2397, 0.3599, 0.0323], ["O", 0.3085, 0.8623, 0.3275], ["Si", 0.2076, 0.1687, 0.4941], ["Si", 0.692, 0.8808, 0.9624], ["O", 0.4696, 0.7832, 0.4453]]}, "run_times": ["r²SCAN and HSE06 on the channel in our DFT code, 2 runs (3 to 12 atoms): 8 to 30 s each on 16 vCPUs (AMD EPYC, Intel Xeon).", "melt, quench and vibrations of the glass with PET-MAD, 6 runs (107 atoms): 1,964 to 2,079 s each on 4 vCPUs (AMD EPYC).", "r²SCAN relaxation of the glass in our DFT code, 6 runs (107 atoms): 195 to 845 s each on 16 vCPUs (AMD EPYC).", "levels of the glass in our DFT code, once with HSE06 and twice with dielectric-dependent PBE0, 6 runs (107 atoms): 280 to 565 s each on 16 vCPUs (AMD EPYC, Intel Xeon).", "melt and quench of the film with PET-MAD, 16 runs (138 atoms): 1,981 to 4,602 s each on 4 vCPUs (AMD EPYC).", "relaxation of the sheet on the film with PET-MAD and D3, 16 runs (174 atoms): 492 to 724 s each on 4 vCPUs (AMD EPYC).", "r²SCAN+rVV10 relaxation of the stack in our DFT code, 16 runs (174 atoms): 58 to 160 s each on 16 vCPUs (AMD EPYC)."]}